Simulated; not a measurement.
{"formula": "Ni2FeSnO6", "space_group": "R3", "property": "Bader charges", "method": {"name": "r²SCAN+U (U = 2.4 eV on Ni and 2.5 eV on Fe), with Bader's analysis of the density", "program": "our DFT code", "known_error": "In our tests on over 100 crystals, our DFT code's and VASP's mean charges of an element differed by 0.01 e in the median, and by about 0.3 e at most, in perchlorates, where our DFT code's match a calculation with all the electrons."}, "notes": ["A Bader charge is not an oxidation state: in a salt it's usually smaller, and in an alloy it also counts how the atoms share the space.", "Our own script averages the atoms' charges, and gives any maximum of the density on a bond between two like atoms of a non-metal or metalloid to those atoms.", "Electrons between the atoms, as in an electride, count as an atom's unless the density has a maximum there.", "The values leave out spin–orbit coupling.", "The remaining notes are on the crystal's structure and ground state.", "r²SCAN+U can choose the wrong magnetic order, or give one to a crystal that really has none."], "caution": "The crystal's structure or ground state is in some doubt; see the notes after the results.", "values": {"mean_charges_e": {"Ni": 1.39, "Fe": 1.94, "Sn": 2.54, "O": -1.21}, "mean_basin_volumes_Å3": {"Ni": 8.2, "Fe": 7.9, "Sn": 10.1, "O": 11.5}}, "structure": {"cell": {"a": 5.102, "c": 13.771}, "sites": [["Ni", "3a", 0, 0, 0], ["Ni", "3a", 0, 0, 0.4993], ["Fe", "3a", 0, 0, 0.2044], ["Sn", "3a", 0, 0, 0.7025], ["O", "9b", 0.0062, 0.6979, 0.5968], ["O", "9b", 0.0112, 0.3042, 0.0975]], "relaxed_in": "r²SCAN+U (U = 2.4 eV on Ni and 2.5 eV on Fe)", "starting_structure": "a calculated one from the Alexandria database"}, "ground_state": {"method": "r²SCAN+U", "program": "our DFT code", "energy_above_hull_meV_per_atom": 70, "magnetic_order": "ferrimagnetic"}, "notes_on_the_results": {"notes": ["The remaining notes are on the crystal's structure and ground state.", "The crystal comes out as a metal with its U, which suits insulators: a U favours moments, and an order of charges or orbitals that would open a gap can be missed."]}, "run_times": {"this_property": ["Our DFT code, r²SCAN+U single point with Bader charges (10 atoms, 10×10×10 k-mesh, spin-polarised): 54 s on 16 vCPUs (AMD EPYC)."]}}